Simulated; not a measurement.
{"formula": "LuNi2B2C", "space_group": "I4/mmm", "property": "the elastic constants, and the bulk, shear and Young's moduli", "method": {"name": "small strains, starting from the crystal as relaxed in AM05", "program": "VASP 6.6.1", "run_in": "AM05", "as_run": ["VASP strained the relaxed crystal, in AM05."], "in_general": "The cell is strained slightly along each independent direction, its atoms are relaxed, and the elastic constants are read from the stresses, in the ground state's own method and magnetic order. The moduli are Hill's means for a dense polycrystal at 0 K. They say how a perfect crystal gives at first, and nothing of when it yields or breaks. Our DFT code, VASP or ABINIT gives the forces and stresses, and our own scripts fit the constants to them. Outside our DFT code they also relax the atoms, and they correct VASP's stress for its cutoff."}, "notes": ["VASP strained the relaxed crystal, in AM05."], "values": {"bulk_modulus_in_GPa": 207, "shear_modulus_in_GPa": 79, "Young's_modulus_in_GPa": 211}, "structure": {"cell": {"a": 3.429, "c": 10.455}, "sites": [["Lu", "2a", 0, 0, 0], ["Ni", "4d", 0, 0.5, 0.25], ["B", "4e", 0, 0, 0.3576], ["C", "2b", 0, 0, 0.5]], "relaxed_in": "AM05", "starting_structure": "a calculated one from the Materials Project"}, "notes_on_the_results": {"notes": ["Elastic constants in GPa (atoms relaxed under strains of about 2%, x along a and y in the plane of a and b): C₁₁ = 296, C₁₂ = 176, C₁₃ = 148, C₃₃ = 327, C₄₄ = 59.5, C₆₆ = 155.", "A polycrystal, by Hill's mean: bulk modulus 207 GPa, shear modulus 79.2 GPa, Young's modulus 211 GPa, Poisson's ratio 0.33."]}, "run_times": {"this_calculation": ["The learned potential PET-OMat, finite-difference Hessian to precondition DFT's relaxation, 4 runs (6 atoms): 8 s each on 4 vCPUs (Intel Xeon), summing to 32 s.", "VASP, AM05 relaxation in a fixed cell for the elastic constants, 4 runs (6 atoms, 20×20×20 k-mesh, 3 steps): 17 to 79 min each on 16 vCPUs, summing to 3.0 h.", "Together these used 49 vCPU-hours."]}}